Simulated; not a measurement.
{"step": "the O vacancy + H₂ → 2 H on its cations", "site": "a vacancy of O", "place": "6.6 Å into the amorphous InGaZnO₄ from interface 1, amorphous InGaZnO₄ under amorphous SiO₂", "stack": "amorphous SiO₂ on amorphous InGaZnO₄ (model 2)", "series": ["the reactions of one O vacancy (at O110, a vacancy of O) in a stack of amorphous SiO₂ on amorphous InGaZnO₄ (model 2), by the reagent", "the step the O vacancy + H₂ → 2 H on its cations, at the O vacancy of amorphous InGaZnO₄ in a stack of amorphous SiO₂ on amorphous InGaZnO₄ (model 2), by its depth at interface 1, amorphous InGaZnO₄ under amorphous SiO₂"], "model": "The clean cell has 245 atoms and is 11.0 × 11.0 Å in the plane. It repeats 14 Å of amorphous InGaZnO₄ and 13 Å of amorphous SiO₂, with no vacuum. The periodic stack has 14 Å of amorphous InGaZnO₄ and 13 Å of amorphous SiO₂, with two abrupt interfaces and no hydrogen. Both glasses were melted and quenched together, with walls to keep their cations from mixing, on the learned potential NEP89, and then annealed on the learned potential PET-MAD, while a restraint kept the layers from polarising along the normal. This one was chosen from 8 that r²SCAN relaxed, by their energies, gaps, built-in fields and odd coordinations. r²SCAN aged it by keeping whichever of 280 local disturbances lowered it, and relaxed its atoms and its period at a fixed area. It is one model of many possible local structures.", "method": "Plane-wave PAW DFT in our DFT code, with waves that fade out about a cutoff of 510 eV and end at 561, the one k-point (¼, ¼, ¼) and 0.01 eV of Gaussian smearing. A model of springs sketched routes for this step, with its possible partners and the sides from which they meet. A learned potential followed those, and proposed 2 routes. The meta-GGA r²SCAN took a single point at each one's top, and relaxed the ends of each, with all atoms free in a fixed lattice. It ran a climbing-image nudged elastic band of five inner images on 2 of them, and the one with about the lowest top is given, with a preference for the named bonds and for low ends. The screened hybrid HSE06 then relaxed that route's ends and band again. The values in the double range-separated hybrid HISS are single points on HSE06's structures. The values in r²SCAN+rVV10 and the GGA RPBE are single points on r²SCAN's structures. The periodic images of each stage's fitted dipole are removed by this study's own model of layered dielectrics. Every functional's start, top and end were solved with a search for lower electronic states. This is one step at one site of one model, and another mechanism can be lower. The energies have no vibrations, tunnelling or temperature.", "known_errors": "Against 10 measured activation energies of H₂'s reaction with dangling bonds and of the H's loss, with zero-point terms, HSE06 was 0.35 eV off on average (16% of their size). That missed our marks, but beat predicting no change between like cases. The others' mean misses were: HISS 0.36 eV (17%), r²SCAN 0.39 eV (18%). At the Si and Ge of a channel, its barriers counted from H₂ in the gas were on average 0.33 eV too low (21%), and its energies to free an H atom 0.48 eV too high (18%). Some of the measured barriers count from H₂ dissolved in the oxide, which could move that first error by 0.1 eV (6%) either way. Those are all in Si, SiGe, SiC or SiO₂, and no other material's, passivant's or step's energy was checked. In 162 cases drawn at random, a wider search from another seed found a top over 0.1 eV lower in r²SCAN for 11, by up to 1.05 eV (65% of its barrier). In 124 cases, VASP's r²SCAN barrier on the same structures differed by 0.01 eV on average (0.9%). A site alone was relaxed once from the clean stack's structure, with no search for lower forms. ", "notes": ["The two paths differ in whether In26–O73 and Zn53–O139 change, so some of the functionals' spread may come from that."], "conventions": "The reaction energy is the end's less the start's. Each is this route's own local minimum, with the reactants or the products side by side, and their lowest form can lie well under it. Atoms keep their numbers in the clean stack, but for added ones and the site's own H, which follow those, and z runs across the layers. Each near atom is given in one periodic image, so a bond may cross the cell's edge. An IAO charge is an atom's charge in our DFT code's intrinsic atomic orbitals.", "bonds_in_HSE06": {"broken": ["In26–O73", "Zn53–O139", "H246–H247"], "formed": ["Ga1–H247", "Ga4–H246", "Ga11–H246"]}, "barrier_eV": {"HSE06": 1.25, "HISS": 1.29, "r²SCAN": 1.13, "r²SCAN+rVV10": 1.14, "RPBE": 1.29}, "reverse_barrier_eV": {"HSE06": 1.94, "HISS": 2.2, "r²SCAN": 1.83, "r²SCAN+rVV10": 1.8, "RPBE": 1.56}, "reaction_energy_eV": {"HSE06": -0.69, "HISS": -0.91, "r²SCAN": -0.7, "r²SCAN+rVV10": -0.66, "RPBE": -0.27}, "eV over the neutral site alone and H₂ in the gas": {"start": {"HSE06": 0.57, "HISS": 0.48, "r²SCAN": 0.51, "r²SCAN+rVV10": 0.39, "RPBE": 0.96}, "top": {"HSE06": 1.82, "HISS": 1.77, "r²SCAN": 1.64, "r²SCAN+rVV10": 1.53, "RPBE": 2.24}, "end": {"HSE06": -0.12, "HISS": -0.43, "r²SCAN": -0.19, "r²SCAN+rVV10": -0.27, "RPBE": 0.68}}, "agreement_of_the_functionals": {"spread_of_the_barrier": "0.16 eV, or 13% of HSE06's barrier", "all_give_the_reaction_energy_one_sign": true}, "paths": {"HSE06": {"distance_along_it_angstrom": [0.0, 1.2, 2.51, 3.87, 5.14, 6.26, 7.22], "uncorrected_energy_eV": [0.0, 0.12, 0.5, 0.88, 1.25, -0.4, -0.69], "lengths_angstrom": {"Ga1–H247": [3.54, 3.11, 2.75, 2.34, 1.76, 1.56, 1.6], "Ga4–H246": [3.06, 2.89, 2.44, 2.4, 2.04, 1.69, 1.72], "Ga11–H246": [5.23, 4.5, 3.53, 2.93, 2.25, 1.69, 1.63], "In25–H246": [3.34, 3.05, 2.43, 2.37, 2.63, 2.86, 3.03], "In26–O73": [2.45, 2.52, 2.98, 3.34, 3.41, 3.36, 3.21], "Zn53–O139": [2.28, 2.44, 2.67, 2.86, 2.89, 2.89, 2.78], "H246–H247": [0.75, 0.75, 0.76, 0.77, 0.88, 1.9, 2.06]}}, "r²SCAN": {"distance_along_it_angstrom": [0.0, 1.39, 2.96, 4.44, 5.81, 6.89, 7.89], "uncorrected_energy_eV": [0.0, 0.02, 0.38, 0.77, 1.13, -0.34, -0.7], "lengths_angstrom": {"Ga1–H247": [3.72, 3.41, 2.9, 2.42, 1.77, 1.56, 1.58], "Ga4–H246": [3.32, 3.05, 2.48, 2.39, 2.03, 1.7, 1.7], "Ga11–H246": [5.72, 5.02, 3.87, 3.05, 2.31, 1.71, 1.63], "In25–H246": [3.73, 3.33, 2.72, 2.42, 2.63, 2.82, 3.03], "H246–H247": [0.76, 0.75, 0.75, 0.77, 0.87, 1.86, 2.07]}}}, "hydrogen's_vibrations_in_r²SCAN": {"moving_atoms_with_all_others_held": ["H246", "H247"], "harmonic_modes_per_cm": {"start": [320, 590, 631, 699, 908, 3987], "top": ["341i", 494, 915, 987, 1282, 2387], "end": [595, 671, 773, 959, 1759, 1949], "H₂ in the gas": [4437]}, "zero_point_energy_to_add_eV": {"barrier": {"H": -0.066, "D": -0.047}, "top_over_H₂_in_the_gas": {"H": 0.1, "D": 0.07}, "reverse_barrier": {"H": -0.04, "D": -0.028}, "reaction_energy": {"H": -0.027, "D": -0.019}}}, "rates": {"about": "Estimates as (kT/h) exp(−barrier/kT), with any zero-point term above, and with no entropy or tunnelling. They are for atoms that already lie as at that end, so the supply of a reactant isn't in them. A barrier under 0.15 eV has none, nor has a path with no top between its ends, or an end that is held or that lies over a dip. The isotope ratio is from the harmonic partition functions of the modes above. An error of 0.1 eV is a factor of 18 at 125 °C, and of 6 at 400 °C.", "forward at 125 °C": {"log10_per_second": {"HSE06": -2.1, "HISS": -2.6, "r²SCAN": -0.5, "r²SCAN+rVV10": -0.7, "RPBE": -2.6}, "spread_in_decades": 2.1, "rate_over_that_with_D_for_every_moving_H": 2.4}, "forward at 400 °C": {"log10_per_second": {"HSE06": 4.3, "HISS": 4.0, "r²SCAN": 5.2, "r²SCAN+rVV10": 5.1, "RPBE": 4.0}, "spread_in_decades": 1.2, "rate_over_that_with_D_for_every_moving_H": 2.0}, "reverse at 125 °C": {"log10_per_second": {"HSE06": -11.1, "HISS": -14.4, "r²SCAN": -9.7, "r²SCAN+rVV10": -9.4, "RPBE": -6.3}, "spread_in_decades": 8.1, "rate_over_that_with_D_for_every_moving_H": 1.5}, "reverse at 400 °C": {"log10_per_second": {"HSE06": -1.1, "HISS": -3.0, "r²SCAN": -0.3, "r²SCAN+rVV10": 0.0, "RPBE": 1.8}, "spread_in_decades": 4.8, "rate_over_that_with_D_for_every_moving_H": 1.4}}, "electrons_in_HSE06": {"gap of amorphous InGaZnO₄, eV": 2.62, "start": {"iao_charges": {"H246": 0.01, "H247": 0.02, "Ga1": 0.64, "Ga4": 0.87, "Ga11": 0.94, "In25": 1.19}, "localised orbitals over the valence edge of amorphous InGaZnO₄": [{"eV": 1.13, "spin": "both", "filling": 1.0, "largest_shares": {"Ga1": 0.23, "Ga4": 0.11, "Ga11": 0.08, "O208": 0.07}}, {"eV": 4.79, "spin": "both", "filling": 0.0, "largest_shares": {"Ga11": 0.07, "In25": 0.05, "Ga1": 0.04, "Ga4": 0.03}}]}, "top": {"iao_charges": {"H246": 0.06, "H247": -0.05, "Ga1": 0.92, "Ga4": 0.74, "Ga11": 0.76, "In25": 1.21}, "localised orbitals over the valence edge of amorphous InGaZnO₄": [{"eV": 1.58, "spin": "both", "filling": 1.0, "largest_shares": {"Ga11": 0.15, "Ga4": 0.15, "H246": 0.12, "H247": 0.1}}]}, "end": {"iao_charges": {"H246": -0.22, "H247": -0.21, "Ga1": 0.86, "Ga4": 1.0, "Ga11": 0.98, "In25": 1.2}}}, "ends_in_HSE06": {"start": [{"atom": "H246", "bonds_angstrom": {"H247": 0.752}}, {"atom": "H247", "bonds_angstrom": {"H246": 0.752}}, {"atom": "Ga1", "bonds_angstrom": {"O88": 1.842, "O80": 1.887, "O214": 1.956}, "bond_angles_degrees": [89.4, 90.9, 108.6]}, {"atom": "Ga4", "bonds_angstrom": {"O245": 1.845, "O208": 1.902, "O187": 1.954, "O239": 2.029}, "bond_angles_degrees": [80.1, 87.3, 95.0, 103.2, 112.1, 160.8]}, {"atom": "Ga11", "bonds_angstrom": {"O77": 1.826, "O212": 1.913, "O191": 1.933, "O119": 2.05}, "bond_angles_degrees": [81.9, 93.8, 95.0, 97.3, 125.6, 167.2]}, {"atom": "In25", "bonds_angstrom": {"O73": 2.102, "O239": 2.14, "O119": 2.19, "O109": 2.216, "O115": 2.226}}], "end": [{"atom": "H246", "bonds_angstrom": {"Ga11": 1.63, "Ga4": 1.719}, "bond_angles_degrees": [159.2]}, {"atom": "H247", "bonds_angstrom": {"Ga1": 1.596}}, {"atom": "Ga1", "bonds_angstrom": {"H247": 1.596, "O88": 1.809, "O80": 1.845, "O214": 1.89}, "bond_angles_degrees": [92.9, 94.1, 105.3, 105.4, 121.1, 140.2]}, {"atom": "Ga4", "bonds_angstrom": {"H246": 1.719, "O245": 1.823, "O208": 1.901, "O187": 1.945, "O239": 2.002}}, {"atom": "Ga11", "bonds_angstrom": {"H246": 1.63, "O77": 1.826, "O191": 1.9, "O212": 1.932, "O119": 2.15}}, {"atom": "In25", "bonds_angstrom": {"O73": 2.087, "O239": 2.187, "O119": 2.216, "O109": 2.225, "O115": 2.3}}]}, "near_atoms_in_HSE06_angstrom": {"start": {"H247": [0.3, 0.07, -2.51], "H246": [0.16, 0.78, -2.29], "Ga1": [-0.47, 0.79, 0.87], "O88": [-1.44, 1.48, -0.54], "O80": [-1.43, -0.65, 1.62], "In25": [1.55, -1.79, -0.67], "O73": [0.52, -1.92, -2.5], "Ga4": [2.27, 1.48, -0.2], "O109": [-0.22, -2.72, 0.28], "Ga11": [1.86, -0.14, 2.57], "O208": [1.22, 3.0, 0.23], "Ga3": [-2.01, -2.21, 0.62], "O119": [2.2, -1.8, 1.42], "O239": [2.92, -0.21, -1.13], "O214": [-1.34, 2.05, 2.07], "O77": [0.56, -0.92, 3.6], "Zn46": [0.38, 3.21, -1.59], "O187": [2.2, 2.07, -2.06], "Zn51": [-2.86, 0.61, -1.53], "Ga2": [-1.24, -2.21, -3.02], "Zn57": [-1.92, 3.26, 0.56], "O225": [-2.18, -0.48, -3.22], "Zn59": [1.11, -3.44, 1.84], "O212": [1.76, 1.61, 3.33], "Ga14": [2.84, 0.61, -3.07], "O188": [-0.83, 2.79, -3.18], "O245": [3.9, 1.86, 0.59], "Zn53": [1.14, -1.74, -4.65], "O191": [3.77, -0.29, 2.87], "In35": [-1.18, 1.14, -4.41], "O115": [2.83, -3.36, -1.6], "Ga15": [4.14, -1.99, 1.7], "Ga7": [2.12, 4.52, 0.72], "Ga16": [4.92, -0.24, -1.21], "O227": [0.11, -0.26, -5.3], "In26": [1.24, -4.24, -2.84], "O139": [2.03, -3.84, -4.73]}, "top, those over 0.1 Å from the start": {"H247": [0.0, 0.0, 0.0], "H246": [0.7, 0.26, 0.47], "Ga1": [-1.31, 0.85, 0.83], "O88": [-1.83, 1.66, -0.65], "O80": [-1.85, -0.64, 1.66], "In25": [1.57, -1.9, -0.76], "O73": [0.29, -1.34, -2.32], "Ga4": [2.35, 1.36, 0.02], "O109": [-0.26, -2.7, 0.38], "Ga11": [1.92, 0.0, 2.34], "O208": [1.19, 2.91, 0.31], "Ga3": [-2.09, -2.29, 0.6], "O119": [2.26, -1.91, 1.3], "O239": [3.01, -0.36, -1.19], "O214": [-1.5, 2.17, 2.07], "O77": [0.49, -0.8, 3.27], "Zn46": [0.36, 3.03, -1.51], "O187": [2.17, 1.91, -1.93], "Zn51": [-3.03, 0.58, -1.71], "Ga2": [-1.28, -2.09, -2.92], "Zn57": [-1.96, 3.49, 0.61], "O225": [-2.32, -0.44, -3.29], "O212": [1.67, 1.61, 3.44], "Ga14": [2.83, 0.53, -3.01], "O188": [-0.81, 2.69, -3.11], "O245": [4.01, 1.91, 0.58], "Zn53": [0.94, -1.49, -4.38], "In35": [-1.28, 1.16, -4.44], "O115": [2.76, -3.5, -1.7], "Ga16": [4.92, -0.37, -1.29], "O227": [-0.03, -0.22, -5.4], "In26": [1.26, -4.54, -3.0], "O139": [2.28, -4.03, -4.71]}, "end, those over 0.1 Å from the start": {"H247": [0.31, 0.09, -0.03], "H246": [1.9, 0.62, 1.18], "Ga1": [-0.94, 0.73, 0.72], "O88": [-1.86, 1.63, -0.56], "O80": [-1.72, -0.66, 1.65], "In25": [1.44, -1.75, -0.66], "O73": [0.29, -1.41, -2.37], "Ga4": [2.43, 1.47, -0.21], "O109": [-0.26, -2.74, 0.38], "Ga11": [1.97, -0.13, 2.63], "O208": [1.24, 2.88, 0.23], "Ga3": [-2.09, -2.28, 0.62], "O77": [0.52, -0.9, 3.43], "Zn46": [0.37, 3.1, -1.57], "Zn51": [-3.01, 0.6, -1.68], "Ga2": [-1.31, -2.1, -2.93], "Zn57": [-1.94, 3.36, 0.61], "O225": [-2.34, -0.44, -3.28], "O212": [1.71, 1.55, 3.55], "O245": [4.01, 1.93, 0.57], "Zn53": [0.93, -1.52, -4.38], "In35": [-1.28, 1.18, -4.44], "O115": [2.72, -3.39, -1.63], "Ga16": [4.9, -0.33, -1.27], "O227": [-0.02, -0.2, -5.37], "In26": [1.27, -4.42, -2.91], "O139": [2.2, -3.96, -4.69]}}, "other_routes_in_r²SCAN": ["Its top lies 0.01 eV over the given one's."], "run_times": ["r²SCAN relaxation in our DFT code (245 atoms): 64 s on 16 vCPUs (AMD EPYC).", "r²SCAN single point with a search for lower states in our DFT code, 5 runs (244 to 246 atoms): 119 to 349 s each on 16 vCPUs (AMD EPYC, Intel Xeon).", "sketches of the reaction's routes from a model of springs: 5 s on 2 vCPUs (AMD EPYC).", "searches for saddles and their ends with a learned potential, and not DFT (246 atoms): 28 s on one shared H100.", "r²SCAN single point in our DFT code, 2 runs (246 atoms): 52 to 79 s each on 16 vCPUs (AMD EPYC).", "r²SCAN relaxation of a reaction's end in our DFT code, 5 runs (244 to 246 atoms): 119 to 191 s each on 16 vCPUs (AMD EPYC, Intel Xeon).", "r²SCAN elastic band in our DFT code, 2 runs (246 atoms): 1,375 to 1,428 s each on 16 vCPUs (AMD EPYC).", "HSE06 relaxation in our DFT code (245 atoms): 499 s on 16 vCPUs (AMD EPYC).", "HSE06 single point with a search for lower states in our DFT code, 2 runs (245 to 246 atoms): 33 to 36 s each on one H200.", "HSE06 relaxation of a reaction's end in our DFT code (246 atoms): 26 s on one H100.", "HSE06 relaxation of a reaction's end in our DFT code, 2 runs (244 to 246 atoms): 17 to 24 s each on one H200.", "HSE06 elastic band in our DFT code (246 atoms): 119 s on one H200.", "HSE06 single point with a search for lower states in our DFT code, 3 runs (244 to 246 atoms): 35 to 41 s each on one H100.", "HISS single point with a search for lower states in our DFT code, 4 runs (244 to 246 atoms): 47 to 75 s each on one H200.", "HISS single point with a search for lower states in our DFT code (246 atoms): 54 s on one H100.", "RPBE single point with a search for lower states in our DFT code, 5 runs (244 to 246 atoms): 85 to 158 s each on 16 vCPUs (AMD EPYC, Intel Xeon).", "r²SCAN+rVV10 single point with a search for lower states in our DFT code, 5 runs (244 to 246 atoms): 113 to 198 s each on 16 vCPUs (AMD EPYC).", "r²SCAN displacements of hydrogen in our DFT code, 3 runs (246 atoms): 368 to 425 s each on 16 vCPUs (AMD EPYC)."]}